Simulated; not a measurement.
{"formula": "Bi2Ge2Se5", "space_group": "P-3m1", "property": "orbital make-up of the electronic states", "method": {"name": "r²SCAN+rVV10, with Löwdin's projections of the states", "program": "our DFT code", "known_error": "In our tests on 61 crystals, our DFT code and VASP agreed within 0.05 eV on a centre and 1 point on a share nine times in ten, but another choice of orbitals often changes a share by 10 to 60% of itself, and typically moves a centre by 0.1 eV, or by 0.3 for an early metal's d and 0.7 for a metal's p."}, "notes": ["Our DFT code projects the states on free atoms' orbitals, made orthogonal by Löwdin's method, and our own script averages over energy, so counts and shares are approximate.", "A shell's centre is the mean energy of the middle 80% of its filled states, over all its element's atoms, and its marks are the means around their 10% and 90% points. Its count includes its share of the bonds, so a formally empty shell has one too.", "Energies are from the valence-band top, and states are counted down to −17 eV. A shell may have gaps between its marks, so its centre is a mean and needn't be a level. Weight in a distant band can pull a mark far out, and the centre too.", "The shares of the highest filled and the lowest empty state are means over any states that are degenerate with them. Those within 0.3 eV can differ, since a flatter band nearby can outweigh that state.", "The rest of the states lies in shells that aren't named, such as most elements' outer s, or in no orbital, as between the atoms.", "These states are calculated without spin–orbit coupling, which would split Bi 6p and Se 4p, and could mix or swap the make-up of the band edges.", "The remaining notes are on the crystal's structure and ground state.", "The ground state's two gaps alone don't show whether spin–orbit coupling has inverted the bands.", "Without spin–orbit coupling, the gap in r²SCAN+rVV10 of a compound of Pb, Bi or Po can be far wider than the real one, as it is in PbTe and Bi₂Te₃.", "With spin–orbit coupling a gap in r²SCAN+rVV10 is usually too narrow, unless the bands are inverted, so it needn't be nearer the real one than the gap without."], "values": {"filled_shells": {"Bi 6s": {"electrons_per_atom": 2.0, "centre_eV": -10.71, "lower_mark_eV": -14.1, "upper_mark_eV": -4.1}, "Bi 6p": {"electrons_per_atom": 2.4, "centre_eV": null, "lower_mark_eV": null, "upper_mark_eV": -2.1}, "Ge 4s": {"electrons_per_atom": 1.9, "centre_eV": -6.94, "lower_mark_eV": -10.4, "upper_mark_eV": -0.8}, "Ge 4p": {"electrons_per_atom": 1.9, "centre_eV": null, "lower_mark_eV": null, "upper_mark_eV": -1.6}, "Se 4p": {"electrons_per_atom": 4.4, "centre_eV": -2.84, "lower_mark_eV": -6.1, "upper_mark_eV": -0.9}}, "shares_within_0.3_eV_of_the_valence_band_top_percent": {"Se 4p": 67, "Ge 4s": 19, "Bi 6s": 4, "Bi 6p": 3, "Ge 4p": 3, "the rest": 3}, "shares_within_0.3_eV_of_the_conduction_band_bottom_percent": {"Ge 4p": 45, "Bi 6p": 25, "Se 4p": 8, "Bi 6s": 1, "the rest": 21}, "shares_of_the_highest_filled_state_percent": {"Se 4p": 71, "Ge 4s": 11, "Bi 6s": 10, "Bi 6p": 3, "Ge 4p": 1, "the rest": 4}, "shares_of_the_lowest_empty_state_percent": {"Ge 4p": 49, "Bi 6p": 24, "Se 4p": 2, "the rest": 25}}, "structure": {"cell": {"a": 4.061, "c": 16.313}, "sites": [["Bi", "2c", 0, 0, 0.3151], ["Ge", "2d", "1/3", "2/3", 0.0974], ["Se", "1a", 0, 0, 0], ["Se", "2d", "1/3", "2/3", 0.4128], ["Se", "2d", "1/3", "2/3", 0.8072]], "relaxed_in": "r²SCAN+rVV10", "starting_structure": "a calculated one, made by putting other elements into a structure from the Materials Project or the Crystallography Open Database and relaxing it with the learned potential PET-OMat"}, "ground_state": {"method": "r²SCAN+rVV10", "program": "our DFT code", "energy_above_hull_meV_per_atom": 41, "magnetic_order": "none"}, "notes_on_the_results": {"notes": ["Part of Bi 6p lies far down, among the s bands, which pull its lower mark down to −11.3 eV, and can pull its centre too, which comes out at −4.28 eV, so neither is given as a value.", "Part of Ge 4p lies far down, among the s bands, which pull its lower mark down to −12.6 eV, and can pull its centre too, which comes out at −4.31 eV, so neither is given as a value."]}, "run_times": {"this_property": ["Our DFT code, r²SCAN+rVV10 single point with density of states (9 atoms, 192 k-points, 1,024-point k-mesh for the density of states): 15 s on 16 vCPUs (AMD EPYC)."]}}